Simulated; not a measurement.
{"formula": "KTlPbSe2", "space_group": "C2/m", "property": "effective masses", "method": {"name": "r²SCAN+rVV10 without spin–orbit coupling or phonons, as the bare bands' conductivity masses, averaged over each edge's carriers at 300 K", "program": "The DFT code and BoltzTraP2 26.3.1", "known_error": "Without spin–orbit coupling, masses in compounds of Tl, Pb, Bi, Po or At can be far off, and in our tests on two lead chalcogenides were about four times the measured ones or more."}, "notes": ["A carrier's mass is the harmonic mean over directions.", "The distance to the next band is the least at one k-point, among the states within 0.1 eV of the edge.", "Spin–orbit coupling on its heavy atoms can change the masses markedly.", "Coordinates of k are in the reciprocal axes of the conventional cell.", "The remaining notes are on the crystal's structure and ground state.", "Without spin–orbit coupling, the gap in r²SCAN+rVV10 of a compound of Pb, Bi or Po can be far wider than the real one, as it is in PbTe and Bi₂Te₃.", "With spin–orbit coupling a gap in r²SCAN+rVV10 is usually too narrow, so it needn't be nearer the real one than the gap without."], "structure": {"cell": {"a": 16.142, "b": 5.348, "c": 8.829, "beta": 119.44}, "sites": [["K", "4i", 0.1228, 0, 0.298], ["Tl", "4i", 0.2534, 0, 0.7962], ["Pb", "4i", 0.4413, 0, 0.249], ["Se", "4i", 0.1196, 0, 0.9235], ["Se", "4i", 0.3581, 0, 0.4616]], "relaxed_in": "r²SCAN+rVV10", "starting_structure": "a calculated one from the Alexandria database"}, "values": {"electron_mass_mₑ": 0.44, "electron_masses_by_direction_mₑ": {"at 7° from [10−1]": 0.22, "at 28° from the normal to the ab plane": 0.73, "along b": 1.1}, "electron_density_of_states_mass_mₑ": 0.89, "effective_density_of_conduction_states_at_300_K_per_cm3": 2.1e+19, "conduction_bottom_at": "near k = (1.01, 0.36, −0.47)", "distance_to_the_next_conduction_band_eV": 0.34, "hole_mass_mₑ": 0.93, "hole_masses_by_direction_mₑ": {"along b": 0.47, "at 18° from the normal to the ab plane": 1.4, "at 18° from a": 2.4}, "hole_density_of_states_mass_mₑ": 2.3, "effective_density_of_valence_states_at_300_K_per_cm3": 8.8e+19, "valence_top_at": "near k = (0.06, 0.49, −0.43)", "distance_to_the_next_valence_band_eV": 0.03}, "ground_state": {"method": "r²SCAN+rVV10", "program": "dft", "energy_above_hull_meV_per_atom": 73, "magnetic_order": "none"}, "run_times": {"this_property": ["r²SCAN+rVV10 single point with band energies, 6 runs (10 atoms, 36 k-points): from 6 s (bands at 58 k-points) to 28 s (bands at 243 k-points) on 16 vCPUs (Intel Xeon), summing to 1.7 min.", "r²SCAN+rVV10 single point with band energies (10 atoms, 36 k-points, bands at 2 k-points): 14 s on 4 vCPUs (Intel Xeon).", "BoltzTraP2, band interpolation and Boltzmann transport (10 atoms, 4 bands, 660 irreducible k-points): 25 s on 4 vCPUs (AMD EPYC).", "Together these used 30 vCPU-minutes."]}}